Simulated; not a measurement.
{"formula": "ZrO2", "crystal": "monoclinic ZrO2", "space_group": "P2_1/c", "property": "how much a point defect lowers the lattice thermal conductivity", "of": {"defect": "a vacancy on O's site", "site": "4e (0.0506, 0.7425, 0.5215)", "charge": 0, "unpaired_electrons": 0, "masses_amu": {"O": 16.0}, "1e20_per_cm3_as_percent_of_the_atoms": 0.12}, "series": ["Defects on O's site in monoclinic ZrO2, at a charge of 0, as scatterers of heat", "A vacancy on O's site in monoclinic ZrO2, at 4e (0.0506, 0.7425, 0.5215), at each charge, as a scatterer of heat", "A vacancy on O's site in different crystals, at a charge of 0, as a scatterer of heat"], "method": {"programs": "VASP 6.6.1 for the forces, phono3py 4.13 for three-phonon scattering and the Boltzmann equation, FourPhonon 1.3 for four-phonon scattering, and our own scripts for the sum over the three lowest branches, isotope scattering (by Tamura's formula), relaxations, force constants and T-matrix", "steps": ["The defect was relaxed in r²SCAN from only 3 starting structures, which ended within 0.01 eV of each other, and the lowest was kept, so a lower structure may have been missed. Its charge and spin were chosen to give a closed shell, and we haven't checked that this charge is the stable one at any Fermi level.", "It was relaxed in r²SCAN in supercells of 72 and 144 sites, and from r²SCAN's structure in HSE06 and in PBEsol in 72, each at that method's own lattice constants. Its distances and stretching constants are given for the large supercell in r²SCAN, and for the small one in the other two.", "In each of those, force constants were calculated for the first neighbours of the vacant site, and for any far-moved or spin-bearing atoms and their neighbours, by moves of ±0.02 Å, with symmetry used for equivalent atoms. In r²SCAN's small supercell that was done for the nearest 13 atoms, out to about the second neighbours, and every method takes the outer ones' part from there. HSE06 and PBEsol take the change from the small supercell to the large one from r²SCAN. Further out, to about 9 Å, the change in the force constants comes from the defect's strain and the pure crystal's third-order constants.", "Each phonon's rate of scattering is the T-matrix's, which holds to all orders for one defect in an endless crystal (after Mingo and others, 2010). It's averaged over the defect's orientations, multiplied by the concentration, and added to the phonon's other rates. A rate that is given for a frequency is a weighted mean over the phonons within about 12% of it, each scaled to it as the fourth power (or within about 20% and as the square, for the pure crystal's). So near a sharp resonance it can be far from the rate at that very frequency. Mass and bonds interfere, so their separate parts don't add up to the whole. A resonance here is a frequency at which one scattering channel's phase shift rises through an odd multiple of π/2, where that channel scatters as strongly as it can. It may be sharp or very broad, and is counted only if the shift goes on by at least 0.1π before it falls back. The shifts are found with the crystal's spectrum smoothed over about 0.2% of its highest frequency, so a resonance that needs a sharper feature of that spectrum, such as a flat band's edge, isn't counted. In 200 tests on coarser grids of frequencies and wavevectors, 96% gave the same result within 3%. In the others the lowest resonance moved by up to 60%, or was found on only one grid.", "The pure crystal was relaxed in each method, at 0 K and with no thermal expansion. HSE06's was relaxed in r²SCAN with the hybrid's change in the forces and stress added, as found in a supercell of 72 atoms.", "Its harmonic force constants come from moving each atom by ±0.02 Å, in r²SCAN in a supercell of 144 atoms. HSE06's and PBEsol's are those, plus the method's own difference from r²SCAN in 72 atoms. Each supercell has one k-point, away from Γ, and a cutoff of 420 eV. The dipoles' long-range part has VASP's Born charges in PBEsol, and the electronic permittivity in r²SCAN from our DFT code. It's multiplied by 1.04 in HSE06 and 0.92 in PBEsol, as fitted to their distant force constants.", "Its third- and fourth-order constants were fitted to the forces in small, randomly shaken supercells, in r²SCAN and in PBEsol. HSE06 has no fit of its own. It takes r²SCAN's, with the third order multiplied by 1.03, the ratio of the two methods' cubic forces in one shaken supercell.", "The conductivity is the lattice's alone, with three-phonon, four-phonon and natural isotope scattering, and is a mean over directions unless one is named. Relaxation times were summed over a mesh of 2,197 wavevectors, except in the three lowest branches, which our own script summed over 6,000 distinct ones that crowd towards Γ. There the three- and four-phonon rates are interpolated, with the three-phonon ones near Γ calculated on meshes two and four times as fine. For longer waves than were calculated, both are taken to fall as the square of the frequency. What the full solution of the Boltzmann equation adds to the relaxation times' result was taken from a mesh of 125 wavevectors, and the tunnelling between branches was added."], "known_error": "This method missed our pass mark against measurements at 300 K. For 11 impurities that give few free carriers, r²SCAN's added thermal resistivity is typically off by a factor of 1.6, either way, where the mark was 1.5. The worst three are off by 2.5 to 3, and the conductivity itself typically by 22%. Of 21 pairs of their samples that differ clearly, 15 are in the right order. A twelfth impurity gave no result. No oxide is in that check. The change in the force constants is cut off beyond the nearest atoms, in every method alike. Against r²SCAN's own forces for a frozen sound wave, on ten dopants, that put the bonds' part of the scattering off by about 10% in the middle of the acoustic band, and by a typical factor of 1.5 (2.7 at worst) at the lowest frequencies tested, either way. Against published calculations of 12 defects, r²SCAN's added resistivity is within 40% for nine. For three shallow dopants it's about two to four times smaller than theirs, which we haven't explained."}, "results": {"r²SCAN": {"mean_conductivity_at_300_K_W_per_m_K": {"pure": 10.9, "1e17 per cm³": 10.9, "1e18 per cm³": 10.9, "1e19 per cm³": 10.8, "1e20 per cm³": 10.4, "1e21 per cm³": 7.97}, "defects_per_cm3_that_lower_it_by": {"a tenth": 2.5e+20, "half": "over 1e21"}, "with_1e20_defects_per_cm3": {"fall_at_300_K_percent": 4.4, "added_thermal_resistivity_at_300_K_m_K_per_kW": 4.2, "other_conductivities_W_per_m_K": {"along a, at 300 K": {"pure": 10.6, "with_defects": 10.1}, "along b, at 300 K": {"pure": 12.6, "with_defects": 12.0}, "across a and b, at 300 K": {"pure": 9.39, "with_defects": 8.99}, "at 200 K": {"pure": 17.6, "with_defects": 16.3}, "at 400 K": {"pure": 8.03, "with_defects": 7.79}, "at 600 K": {"pure": 5.47, "with_defects": 5.38}, "with boundaries that limit free paths to 20 nm, at 300 K": {"pure": 5.2, "with_defects": 5.01}, "with boundaries that limit free paths to 100 nm, at 300 K": {"pure": 7.6, "with_defects": 7.25}, "with boundaries that limit free paths to 1000 nm, at 300 K": {"pure": 9.68, "with_defects": 9.22}}, "below_which_half_of_the_heat_is_carried_by_relaxation_times_at_300_K": {"frequency_THz": {"pure": 2.9}, "free_path_nm": {"pure": 27}}, "mean_scattering_rates_of_phonons_at_300_K_per_ns": {"1.5 THz": {"by_the_defects": 0.62, "in_the_pure_crystal": 55}, "2 THz": {"by_the_defects": 1.9, "in_the_pure_crystal": 85}, "3 THz": {"by_the_defects": 12, "in_the_pure_crystal": 170}, "4 THz": {"by_the_defects": 25, "in_the_pure_crystal": 270}, "6 THz": {"by_the_defects": 29, "in_the_pure_crystal": 480}, "8 THz": {"by_the_defects": 29, "in_the_pure_crystal": 680}}}, "lowest_resonance": "none up to 10 THz, below which over 90% of the pure crystal's heat is carried", "the_neighbours_of_the_empty_site": [{"to": "2 Zr", "distance_Å": 2.16}, {"to": "1 Zr", "distance_Å": 2.26}, {"to": "1 Zr", "distance_Å": 2.28}, {"to": "2 O", "distance_Å": 2.52}, {"to": "1 O", "distance_Å": 2.6}, {"to": "1 O", "distance_Å": 2.61}], "O's_neighbours_in_the_pure_crystal": [{"to": "1 Zr", "distance_Å": 2.15, "stretching_constant_eV_per_Å2": 3.5}, {"to": "1 Zr", "distance_Å": 2.18, "stretching_constant_eV_per_Å2": 3.3}, {"to": "1 Zr", "distance_Å": 2.26, "stretching_constant_eV_per_Å2": 1.2}, {"to": "1 Zr", "distance_Å": 2.26, "stretching_constant_eV_per_Å2": -0.1}, {"to": "1 O", "distance_Å": 2.55, "stretching_constant_eV_per_Å2": 4.5}, {"to": "1 O", "distance_Å": 2.59, "stretching_constant_eV_per_Å2": 4.0}]}, "HSE06": {"mean_conductivity_at_300_K_W_per_m_K": {"pure": 10.7, "1e17 per cm³": 10.7, "1e18 per cm³": 10.7, "1e19 per cm³": 10.7, "1e20 per cm³": 10.3, "1e21 per cm³": 8.0}, "defects_per_cm3_that_lower_it_by": {"a tenth": 2.8e+20, "half": "over 1e21"}, "with_1e20_defects_per_cm3": {"fall_at_300_K_percent": 4.0, "added_thermal_resistivity_at_300_K_m_K_per_kW": 3.9, "other_conductivities_W_per_m_K": {"along a, at 300 K": {"pure": 10.7, "with_defects": 10.3}, "along b, at 300 K": {"pure": 12.0, "with_defects": 11.5}, "across a and b, at 300 K": {"pure": 9.44, "with_defects": 9.07}, "at 200 K": {"pure": 17.5, "with_defects": 16.2}, "at 400 K": {"pure": 7.95, "with_defects": 7.73}, "at 600 K": {"pure": 5.42, "with_defects": 5.33}, "with boundaries that limit free paths to 20 nm, at 300 K": {"pure": 5.15, "with_defects": 4.97}, "with boundaries that limit free paths to 100 nm, at 300 K": {"pure": 7.5, "with_defects": 7.17}, "with boundaries that limit free paths to 1000 nm, at 300 K": {"pure": 9.53, "with_defects": 9.11}}, "below_which_half_of_the_heat_is_carried_by_relaxation_times_at_300_K": {"frequency_THz": {"pure": 2.9}, "free_path_nm": {"pure": 27}}, "mean_scattering_rates_of_phonons_at_300_K_per_ns": {"1.5 THz": {"by_the_defects": 0.56, "in_the_pure_crystal": 54}, "2 THz": {"by_the_defects": 1.8, "in_the_pure_crystal": 86}, "3 THz": {"by_the_defects": 11, "in_the_pure_crystal": 170}, "4 THz": {"by_the_defects": 24, "in_the_pure_crystal": 280}, "6 THz": {"by_the_defects": 28, "in_the_pure_crystal": 490}, "8 THz": {"by_the_defects": 29, "in_the_pure_crystal": 690}}}, "lowest_resonance": "none up to 10 THz, below which over 90% of the pure crystal's heat is carried", "the_neighbours_of_the_empty_site": [{"to": "2 Zr", "distance_Å": 2.16}, {"to": "1 Zr", "distance_Å": 2.25}, {"to": "1 Zr", "distance_Å": 2.28}, {"to": "2 O", "distance_Å": 2.52}, {"to": "1 O", "distance_Å": 2.59}, {"to": "1 O", "distance_Å": 2.61}], "O's_neighbours_in_the_pure_crystal": [{"to": "2 Zr", "distance_Å": 2.16, "stretching_constant_eV_per_Å2": 3.3}, {"to": "1 Zr", "distance_Å": 2.25, "stretching_constant_eV_per_Å2": 1.0}, {"to": "1 Zr", "distance_Å": 2.26, "stretching_constant_eV_per_Å2": -0.5}, {"to": "1 O", "distance_Å": 2.54, "stretching_constant_eV_per_Å2": 4.7}, {"to": "1 O", "distance_Å": 2.58, "stretching_constant_eV_per_Å2": 4.2}]}, "PBEsol": {"mean_conductivity_at_300_K_W_per_m_K": {"pure": 10.8, "1e17 per cm³": 10.8, "1e18 per cm³": 10.8, "1e19 per cm³": 10.8, "1e20 per cm³": 10.4, "1e21 per cm³": 8.04}, "defects_per_cm3_that_lower_it_by": {"a tenth": 2.7e+20, "half": "over 1e21"}, "with_1e20_defects_per_cm3": {"fall_at_300_K_percent": 4.2, "added_thermal_resistivity_at_300_K_m_K_per_kW": 4.0, "other_conductivities_W_per_m_K": {"along a, at 300 K": {"pure": 10.4, "with_defects": 10.0}, "along b, at 300 K": {"pure": 12.8, "with_defects": 12.2}, "across a and b, at 300 K": {"pure": 9.34, "with_defects": 8.96}, "at 200 K": {"pure": 17.9, "with_defects": 16.5}, "at 400 K": {"pure": 7.98, "with_defects": 7.76}, "at 600 K": {"pure": 5.42, "with_defects": 5.33}, "with boundaries that limit free paths to 20 nm, at 300 K": {"pure": 5.16, "with_defects": 4.97}, "with boundaries that limit free paths to 100 nm, at 300 K": {"pure": 7.55, "with_defects": 7.21}, "with boundaries that limit free paths to 1000 nm, at 300 K": {"pure": 9.64, "with_defects": 9.2}}, "below_which_half_of_the_heat_is_carried_by_relaxation_times_at_300_K": {"frequency_THz": {"pure": 2.8}, "free_path_nm": {"pure": 28}}, "mean_scattering_rates_of_phonons_at_300_K_per_ns": {"1.5 THz": {"by_the_defects": 0.64, "in_the_pure_crystal": 55}, "2 THz": {"by_the_defects": 2.0, "in_the_pure_crystal": 86}, "3 THz": {"by_the_defects": 12, "in_the_pure_crystal": 170}, "4 THz": {"by_the_defects": 25, "in_the_pure_crystal": 270}, "6 THz": {"by_the_defects": 29, "in_the_pure_crystal": 480}, "8 THz": {"by_the_defects": 28, "in_the_pure_crystal": 710}}}, "lowest_resonance": "none up to 9.6 THz, below which over 90% of the pure crystal's heat is carried", "the_neighbours_of_the_empty_site": [{"to": "2 Zr", "distance_Å": 2.16}, {"to": "1 Zr", "distance_Å": 2.24}, {"to": "1 Zr", "distance_Å": 2.27}, {"to": "2 O", "distance_Å": 2.52}, {"to": "1 O", "distance_Å": 2.58}, {"to": "1 O", "distance_Å": 2.59}], "O's_neighbours_in_the_pure_crystal": [{"to": "1 Zr", "distance_Å": 2.15, "stretching_constant_eV_per_Å2": 3.6}, {"to": "1 Zr", "distance_Å": 2.17, "stretching_constant_eV_per_Å2": 3.3}, {"to": "1 Zr", "distance_Å": 2.23, "stretching_constant_eV_per_Å2": 1.7}, {"to": "1 Zr", "distance_Å": 2.25, "stretching_constant_eV_per_Å2": 0.0}, {"to": "1 O", "distance_Å": 2.54, "stretching_constant_eV_per_Å2": 4.3}, {"to": "1 O", "distance_Å": 2.58, "stretching_constant_eV_per_Å2": 3.8}]}}, "agreement": "At 300 K, 1e20 of these defects per cm³ lower the mean conductivity by 4.4% in r²SCAN, 4% in HSE06 and 4.2% in PBEsol. So the methods agree closely on the added resistivity, whose largest value is 1.07 times the smallest. None of them has a resonance in the range that was searched.", "structure": {"host": {"cell_in_Å": {"r²SCAN": {"a": 5.153, "b": 5.229, "c": 5.327, "β": 99.356}, "HSE06": {"a": 5.146, "b": 5.204, "c": 5.318, "β": 99.431}, "PBEsol": {"a": 5.128, "b": 5.215, "c": 5.293, "β": 99.557}}, "sites_in_r²SCAN": [["Zr", "4e", 0.2237, 0.0419, 0.2903], ["O", "4e", 0.0506, 0.7425, 0.5215], ["O", "4e", 0.4302, 0.1654, 0.6567]], "starting_structure": "a measured one from the Crystallography Open Database"}, "nearby_atoms_in_r²SCAN_in_Å_from_the_empty_site_with_x_along_a_and_y_in_the_plane_of_a_and_b": [["Zr", 0.65, -1.5, 1.42], ["Zr", -1.57, 1.12, 1.0], ["Zr", -1.16, -1.05, -1.62], ["Zr", 1.1, 1.58, -1.23], ["O", -0.45, -2.47, -0.21], ["O", -2.3, 0.49, -0.93], ["O", 0.42, 0.07, -2.56], ["O", -0.42, 0.08, 2.58], ["O", -0.48, 2.66, -0.23], ["O", 2.39, -0.41, 1.68], ["O", 1.83, 2.2, 0.72], ["O", 2.81, 0.47, -0.93], ["O", -2.76, -0.4, 1.7]]}, "notes": {"on all the methods": ["These values are for this defect alone, spread at random, with no clusters or precipitates. The higher concentrations may be far more than the crystal can dissolve.", "Spin–orbit coupling is left out.", "In r²SCAN, the added resistivity at 1e20 per cm³ changes by 1.1% without the finest mesh of wavevectors, by relaxation times, and by 2.9% if the second neighbours' own force constants come from the strain alone.", "One of the pure crystal's shear moduli can be found from its long waves in two ways, which elasticity requires to agree. As speeds of sound, they differ by 9% in r²SCAN, probably from errors in the supercell's most distant force constants. ", "The fit of r²SCAN's third-order constants leaves 11% of the cubic forces unexplained, against 3 to 6% in most of our crystals, so the pure crystal's scattering is less sure.", "The pure crystal's own force constants and scattering rates were calculated once beforehand, in 842 core-hours, which the runs below leave out."]}, "run_times": ["r²SCAN relaxation in VASP, 3 runs (71 atoms): 530 to 1,307 s each on 16 vCPUs (AMD EPYC).", "r²SCAN force constants in VASP, 3 runs (71 atoms): 1,137 to 3,147 s each on 16 vCPUs (AMD EPYC, Intel Xeon).", "the change in the force constants, and the supercell's stability, 4 runs: 1 to 2 s each on 4 vCPUs (AMD EPYC, Intel Xeon).", "r²SCAN relaxation in VASP (143 atoms): 916 s on 32 vCPUs (Intel Xeon).", "r²SCAN force constants in VASP, 6 runs (143 atoms): 936 to 2,395 s each on 32 vCPUs (AMD EPYC, Intel Xeon).", "the T-matrix, and the Boltzmann equation in phono3py, 3 runs: 117 to 176 s each on 16 vCPUs (AMD EPYC, Intel Xeon).", "the scattering's phase shifts, for any resonances, 3 runs: 74 to 82 s each on 16 vCPUs (Intel Xeon).", "HSE06 relaxation in VASP (71 atoms): 631 s on 32 vCPUs (AMD EPYC).", "HSE06 force constants in VASP, 3 runs (71 atoms): 2,300 to 2,966 s each on 32 vCPUs (AMD EPYC, Intel Xeon).", "PBEsol relaxation in VASP (71 atoms): 135 s on 16 vCPUs (AMD EPYC).", "PBEsol force constants in VASP (71 atoms): 1,165 s on 16 vCPUs (AMD EPYC)."]}